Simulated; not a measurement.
{"subject": "Diffusion of one Ir adatom on Cu(100)", "series": ["Adatoms on Cu(100), in which the adatom changes", "Ir adatoms on metals' fcc (100) faces, in which the substrate's metal changes"], "substrate": "The cell has Cu₈₀ and one adatom, in 10.07 × 10.07 Å at 90°, and is 22.6 Å high. It was cut from the fcc crystal (a = 3.561 Å in r²SCAN+rVV10), with close-packed rows along x, and its lowest 32 atoms are held. The clean slab was relaxed in each semilocal method, also from one random shake, which found nothing lower by over 0.02 eV. No other reconstruction was tried, whatever the real face does.", "method": {"r²SCAN+rVV10": "Plane-wave PAW in the DFT code, with a cutoff of 570 eV (the middle of a smooth one), 3 × 3 k-points centred on Γ, Gaussian smearing of 0.15 eV extrapolated to zero, and a dipole correction. Spin is collinear, with a free moment. Each site and saddle is converged to 0.03 eV/Å on DFT's own forces, and each saddle's DFT curvature along its path is negative or nearly zero, unless a doubt says otherwise. Forces had an SCF tolerance of 1e-6 eV an atom, which is looser than the default. Each energy had the default, and the program's search for lower electronic states.", "PBEsol": "Converged in the same way at its own lattice constant (+0.1%), with a cutoff of 420 eV. Its points began at r²SCAN+rVV10's, and it had no search of its own for other sites or paths.", "RPBE": "Converged in the same way at its own lattice constant (+3.2%), with a cutoff of 420 eV. Its points began at r²SCAN+rVV10's, and it had no search of its own for other sites or paths.", "search": "The learned potential PET-MAD-S v1.6.0, corrected to this case's 15 r²SCAN+rVV10 points, proposed the structures. From 5 unlike places it found 1 site and traced 1 path between sites, and 2 exchanges with one surface atom, of which DFT followed the lowest if it came within about 0.6 eV of the hops. Every energy here is DFT's, but which sites a saddle joins, and the stability of each point in other directions, rest on that corrected potential.", "left_out": "The energies have no zero-point or thermal part, and no spin–orbit coupling. The cell is neutral, and the surface has no defects but those named."}, "known_errors": ["Against 87 measured barriers on flat faces, mostly of metals, r²SCAN+rVV10's median error is 26% (0.08 eV), more often too high than too low, which misses our mark of 20%. Between cases that share an adatom or a substrate and differ by over 0.1 eV, it has the right order in 169 of 186 pairs, with a mean error of 47% of the mean difference. The measurements have errors too, and those of different laboratories sometimes differ severalfold. On the 67 that all three have, the median errors are 25% in r²SCAN+rVV10, 26% in PBEsol and 19% in RPBE.", "Against 26 measured adsorption energies of metal atoms, nearly all on metals, r²SCAN+rVV10's median error is 26% (0.53 eV; always guessing the measured median gives 15%), and it binds too strongly in 21. That misses our mark of 10%.", "A harder search from other starts, begun on another potential, was made for 24 random cases of this sort. It changed none of 31 barriers by over 0.03 eV, and 2 more had a value in only one of the searches. Rearranged structures are only met by chance, and it met one over 0.1 eV below the usual search's lowest in 1 of those cases. In one its lowest site was 1.6 eV (20%) higher.", "In 15 random cases on flat metals, two more layers with a finer k-mesh and more vacuum changed barriers by a mean of 0.01 eV (2% of their mean size) and at most 0.03 eV, and adsorption energies by a mean of 0.04 eV (1% or less of their mean size) and at most 0.14 eV. In 1 case the larger cell gave no barrier. In one more the two cells' lowest sites were unlike structures, 2.8 eV apart.", "In 11 random cases on flat metals, a wider cell changed barriers by a mean of 0.01 eV (3% of their mean size) and at most 0.07 eV, and adsorption energies by a mean of 0.04 eV (1% of their mean size) and at most 0.11 eV. In one more the two cells' lowest sites were unlike structures, 1.1 eV apart."], "meanings": "An adsorption energy is from the clean slab and the free atom, and is negative where the atom binds. A barrier for hopping is the highest saddle on the lowest route that was found from the adatom's lowest site to a copy of it, less that site's energy. A structure counts as rearranged, and not as a site, if an atom of the slab has left its place, or if the adatom lies over 2 Å below where it would touch the slab from above (by covalent radii). In an exchange the adatom takes a surface atom's place, and that atom becomes the adatom. Its barrier also counts from the lowest site.", "energies_eV": {"barrier for hopping, in the easiest direction": {"r²SCAN+rVV10": 1.122, "PBEsol": 1.195, "RPBE": 1.103}, "barrier for exchange with a surface atom": {"r²SCAN+rVV10": 0.699, "PBEsol": 0.677, "RPBE": 0.593}, "adsorption energy": {"r²SCAN+rVV10": -5.024, "PBEsol": -5.741, "RPBE": -4.302}, "energy after an exchange, from the adatom's lowest site": {"r²SCAN+rVV10": -1.143}}, "agreement_between_methods": ["The barrier for hopping spans 0.092 eV among these 3 methods, or 8% of their mean size.", "The adsorption energy spans 1.439 eV among these 3 methods, or 29% of their mean size.", "Of the easiest hop and exchange, exchange is lower in r²SCAN+rVV10, PBEsol and RPBE.", "They agree on the sign of each energy that more than one of them gives."], "rates_per_second": {"about": "At 25, 100, 250 and 400 °C, for crossing one copy of that saddle from the site that its barrier counts from, by transition-state theory with no tunnelling or recrossing. Every method takes r²SCAN+rVV10's prefactors, which treat the adatom alone, on a held slab, as a quantum harmonic oscillator. The prefactors haven't been checked against measurements, and an error of 0.1 eV in a barrier changes a rate 49-fold at 25 °C and 5.6-fold at 400 °C.", "hopping, in the easiest direction": {"prefactor": "3.1e12, 3.1e12, 3.1e12, 3.1e12 (from vibrations of 3.2, 3.2 and 4.1 THz at the site, and 3.3 and 4.2 THz across the saddle)", "r²SCAN+rVV10": "3.3e-7, 2.2e-3, 4.8e1, 1.2e4", "PBEsol": "1.9e-8, 2.2e-4, 9.4e0, 3.5e3", "RPBE": "7.0e-7, 3.9e-3, 7.3e1, 1.7e4", "fastest_over_slowest": "36, 17, 7.7, 4.9"}, "exchange with a surface atom": {"prefactor": "3.1e12, 3.1e12, 3.1e12, 3.1e12 (assumed to be that for hopping in the easiest direction, so these rates may be tenfold off or more)", "r²SCAN+rVV10": "4.7e0, 1.1e3, 5.7e5, 1.8e7", "PBEsol": "1.1e1, 2.2e3, 9.2e5, 2.6e7", "RPBE": "2.9e2, 3.0e4, 5.9e6, 1.1e8", "fastest_over_slowest": "62, 27, 10, 6.2"}}, "routes_in_r²SCAN+rVV10": {"barrier for hopping, in the easiest direction": "Routes of this height span the whole plane. On the corrected potential one of them has 1 move, of 2.5 Å, and advances by (0.0, 2.5) Å.", "barrier for exchange with a surface atom": "On the corrected potential the Cu atom that is pushed out ends 3.6 Å from where the adatom was."}, "sites_and_saddles_in_r²SCAN+rVV10": {"lowest site": {"place": "a fourfold hollow", "nearest_neighbours_A": "4 Cu at 2.39", "height_over_the_clean_slab's_outermost_atom_A": 1.55, "most_displaced_atom_of_the_slab": "Cu, by 0.12 Å", "adatom's_Bader_charge_e": -0.51, "adatom's_Hirshfeld_moment_muB": 0.55, "cell's_moment_muB": 0.55, "change_in_the_work_function_eV": -0.01, "atoms_around_the_adatom_A": "Ir 0.00 0.00 0.00; Cu 1.33 -1.33 -1.48; Cu -1.33 -1.33 -1.48; Cu -1.33 1.33 -1.48; Cu 1.33 1.33 -1.48; Cu 0.00 0.00 -3.22; Cu -2.51 0.00 -3.27; Cu 0.00 -2.51 -3.27; Cu 0.00 2.51 -3.27; Cu 2.51 0.00 -3.27"}, "saddle of the hop": {"energy_over_the_lowest_site_eV": 1.122, "place": "a bridge", "nearest_neighbours_A": "2 Cu at 2.30", "height_over_the_clean_slab's_outermost_atom_A": 1.67, "most_displaced_atom_of_the_slab": "Cu, by 0.22 Å", "adatom's_Bader_charge_e": -0.41, "adatom's_Hirshfeld_moment_muB": 1.24, "cell's_moment_muB": 1.11, "change_in_the_work_function_eV": -0.03, "adatom's_rough_share_of_the_motion_along_the_path": 0.89, "atoms_around_the_adatom_A": "Ir 0.00 0.00 0.00; Cu 1.44 0.00 -1.79; Cu -1.45 0.00 -1.79; Cu 1.24 -2.44 -1.55; Cu -1.24 2.44 -1.55; Cu -1.24 -2.44 -1.55; Cu 1.24 2.44 -1.55; Cu 0.00 -1.27 -3.42; Cu 0.00 1.27 -3.42; Cu 3.83 0.00 -1.70; Cu -3.83 0.00 -1.71"}, "saddle of the exchange": {"energy_over_the_lowest_site_eV": 0.699, "nearest_neighbours_A": "2 Cu at 2.33, 1 Cu at 2.34, 1 Cu at 2.51, 1 Cu at 2.58", "height_over_the_clean_slab's_outermost_atom_A": 0.98, "most_displaced_atom_of_the_slab": "Cu, by 1.35 Å, with its neighbours 2 Cu at 2.26, 1 Ir at 2.34, 2 Cu at 2.51 Å", "adatom's_Bader_charge_e": -0.55, "adatom's_Hirshfeld_moment_muB": 0.0, "change_in_the_work_function_eV": 0.19, "adatom's_rough_share_of_the_motion_along_the_path": 0.43, "atoms_around_the_adatom_A": "Ir 0.00 0.00 0.00; Cu -1.02 1.86 -0.97; Cu 1.86 -1.02 -0.97; Cu -1.65 -1.65 -0.20; Cu 1.65 1.65 -0.90; Cu 0.34 0.34 -2.54; Cu -2.14 0.40 -2.65; Cu 0.40 -2.14 -2.65; Cu -3.57 -0.75 -0.98; Cu -0.75 -3.57 -0.98; Cu -2.09 -2.09 -2.64; Cu 0.39 2.88 -2.72; Cu 2.88 0.39 -2.72; Cu -3.46 1.72 -0.99; Cu 1.72 -3.46 -0.99"}, "end of the exchange": {"energy_over_the_lowest_site_eV": -1.143, "nearest_neighbours_A": "1 Cu at 2.42, 2 Cu at 2.52, 1 Cu at 2.53, 3 Cu at 2.54, 2 Cu at 2.58", "height_over_the_clean_slab's_outermost_atom_A": 0.05, "most_displaced_atom_of_the_slab": "Cu, by 2.45 Å, with its neighbours 1 Cu at 2.41, 1 Ir at 2.42, 1 Cu at 2.42, 1 Cu at 2.43 Å", "place": "in the place of the atom that it pushed out", "adatom's_Bader_charge_e": -0.63, "adatom's_Hirshfeld_moment_muB": 0.0, "change_in_the_work_function_eV": -0.06, "atoms_around_the_adatom_A": "Ir 0.00 0.00 0.00; Cu -1.28 -1.28 1.60; Cu -0.01 2.52 -0.02; Cu 2.52 0.00 -0.02; Cu 1.26 -1.28 -1.79; Cu -1.28 -1.27 -1.78; Cu -1.28 1.26 -1.79; Cu 1.27 1.27 -1.79; Cu 0.01 -2.58 0.01; Cu -2.58 0.01 0.01; Cu 2.51 2.51 -0.04; Cu 2.52 -2.52 -0.03; Cu -2.52 2.52 -0.03; Cu 0.00 0.00 -3.57; Cu -2.55 -2.55 -0.01"}}, "clean_surface": {"work_function_eV": {"r²SCAN+rVV10": 4.6, "PBEsol": 4.63, "RPBE": 4.31}, "top_layer's_d_band_centre_from_the_Fermi_level_eV": {"r²SCAN+rVV10": {"Cu": -2.51}}}, "free_atom": {"moment_muB": {"r²SCAN+rVV10": 3.0, "PBEsol": 3.0, "RPBE": 3.0}}, "run_times": ["r²SCAN+rVV10 relaxation of a bulk metal in the DFT code (1 atoms): 8 s on 8 vCPUs (AMD EPYC).", "r²SCAN+rVV10 relaxation of a clean slab (80 atoms): 375 s on 16 vCPUs (AMD EPYC).", "search for sites and paths on the learned potential PET-MAD-S v1.6.0 (81 atoms): 237 s on 8 vCPUs (AMD EPYC).", "r²SCAN+rVV10 single points that steer the search in the DFT code, 4 runs (81 atoms): 157 to 431 s each on 16 vCPUs (AMD EPYC).", "search for sites and paths on the learned potential PET-MAD-S v1.6.0, corrected to the DFT points so far, 2 runs (81 atoms): 227 to 408 s each on 8 vCPUs (AMD EPYC).", "r²SCAN+rVV10 points that settle a minimum, and its search for lower states, in the DFT code, 2 runs (81 atoms): 503 to 830 s each on 16 vCPUs (AMD EPYC).", "r²SCAN+rVV10 points that settle a saddle, and its search for lower states, in the DFT code, 2 runs (81 atoms): 924 to 1,580 s each on 16 vCPUs (AMD EPYC, Intel Xeon).", "r²SCAN+rVV10 single point of a clean slab, with the search for lower states, in the DFT code (80 atoms): 904 s on 16 vCPUs (AMD EPYC).", "r²SCAN+rVV10 states of a free atom in the DFT code (1 atoms): 242 s on 8 vCPUs (AMD EPYC).", "r²SCAN+rVV10 single points for the adatom's vibrations in the DFT code, 2 runs (81 atoms): 691 to 1,222 s each on 16 vCPUs (AMD EPYC, Intel Xeon).", "PBEsol relaxation of a bulk metal in the DFT code (1 atoms): 7 s on 8 vCPUs (AMD EPYC).", "PBEsol relaxation of a clean slab, 2 runs (80 atoms): 21 to 191 s each on 16 vCPUs (AMD EPYC).", "PBEsol single point of a clean slab, with the search for lower states, in the DFT code (80 atoms): 195 s on 16 vCPUs (AMD EPYC).", "PBEsol states of a free atom in the DFT code (1 atoms): 30 s on 8 vCPUs (AMD EPYC).", "PBEsol points that settle a minimum, and its search for lower states, in the DFT code (81 atoms): 459 s on 16 vCPUs (Intel Xeon).", "PBEsol points that settle a saddle, and its search for lower states, in the DFT code, 2 runs (81 atoms): 429 to 574 s each on 16 vCPUs (AMD EPYC).", "RPBE relaxation of a bulk metal in the DFT code (1 atoms): 6 s on 8 vCPUs (AMD EPYC).", "RPBE relaxation of a clean slab, 2 runs (80 atoms): 19 to 221 s each on 16 vCPUs (AMD EPYC).", "RPBE single point of a clean slab, with the search for lower states, in the DFT code (80 atoms): 235 s on 16 vCPUs (AMD EPYC).", "RPBE states of a free atom in the DFT code (1 atoms): 49 s on 8 vCPUs (AMD EPYC).", "RPBE points that settle a minimum, and its search for lower states, in the DFT code (81 atoms): 571 s on 16 vCPUs (Intel Xeon).", "RPBE points that settle a saddle, and its search for lower states, in the DFT code, 2 runs (81 atoms): 466 to 610 s each on 16 vCPUs (AMD EPYC, Intel Xeon)."]}